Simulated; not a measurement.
{"formula": "IrPd4Pt4", "space_group": "I4/mmm", "property": "orbital make-up of the electronic states", "method": {"name": "r²SCAN, with Löwdin's projections of the states", "program": "our DFT code", "known_error": "In our tests on 61 crystals, our DFT code and VASP agreed within 0.05 eV on a centre and 1 point on a share nine times in ten, but another choice of orbitals often changes a share by 10 to 60% of itself, and typically moves a centre by 0.1 eV, or by 0.3 for an early metal's d and 0.7 for a metal's p."}, "notes": ["Our DFT code projects the states on free atoms' orbitals, made orthogonal by Löwdin's method, and our own script averages over energy, so counts and shares are approximate.", "A shell's centre is the mean energy of the middle 80% of its filled states, over all its element's atoms, and its marks are the means around their 10% and 90% points. Its count includes its share of the bonds, so a formally empty shell has one too.", "Energies are from the Fermi level, and states are counted down to −12 eV. A shell may have gaps between its marks, so its centre is a mean and needn't be a level. Weight in a distant band can pull a mark far out, and the centre too.", "Densities of states are of both spins, and are converged to about 5%, except beside narrow peaks and in dips. Those at the Fermi level are averaged over about 0.1 eV, so beside a steep edge they take in its tail.", "The rest of the states lies in shells that aren't named, such as most elements' outer s, or in no orbital, as between the atoms. Most metals' empty p shells aren't projected on, so their neighbours' counts and shares take in part of that weight.", "These states are calculated without spin–orbit coupling, which would split Ir 5d and Pt 5d.", "The remaining notes are on the crystal's structure and ground state.", "The magnetic orders were compared without spin–orbit coupling, which is strong on Ir, and can change which is lowest.", "r²SCAN can give a metal moments that are too large, or that the real one lacks, and can choose the wrong order."], "structure": {"cell": {"a": 8.329, "c": 3.9}, "sites": [["Ir", "2a", 0, 0, 0], ["Pd", "8i", 0.3318, 0, 0], ["Pt", "8h", 0.3351, 0.3351, 0]], "relaxed_in": "r²SCAN", "starting_structure": "a calculated one from the Alexandria database"}, "values": {"filled_shells": {"Ir 5d": {"electrons_per_atom": 7.8, "centre_eV": -3.13, "lower_mark_eV": -6.0, "upper_mark_eV": -0.4}, "Pd 4d": {"electrons_per_atom": 9.2, "centre_eV": -2.92, "lower_mark_eV": -5.4, "upper_mark_eV": -0.7}, "Pt 5d": {"electrons_per_atom": 8.9, "centre_eV": -3.38, "lower_mark_eV": -5.8, "upper_mark_eV": -0.7}}, "states_at_the_fermi_level_per_eV_per_atom": 1.39, "mean_states_per_eV_per_atom_in_ranges_from_the_fermi_level": {"−1.5 to 0 eV": 1.36, "−0.3 to 0 eV": 1.37, "0 to 0.3 eV": 1.27, "0 to 1.5 eV": 0.61}, "shares_at_the_fermi_level_percent": {"Pt 5d": 41, "Pd 4d": 35, "Ir 5d": 18, "the rest": 5}, "states_at_the_fermi_level_per_eV_per_atom_of_its_element": {"Ir 5d": 2.24, "Pd 4d": 1.11, "Pt 5d": 1.29}}, "ground_state": {"method": "r²SCAN", "program": "our DFT code", "energy_above_hull_meV_per_atom": 66, "magnetic_order": "ferromagnetic"}, "notes_on_the_results": {"notes": ["Within 1.5 eV of the Fermi level the density of states, per eV and atom and averaged over about 0.1 eV, is highest (1.65) at −0.40 eV. Within 1.5 eV of the Fermi level it is lowest (0.26) at the upper end of that range.", "The remaining notes are on the crystal's structure and ground state.", "Spin–orbit coupling takes the ground state's largest spin moment from 0.71 to 0.32 μB."]}, "run_times": {"this_property": ["Our DFT code, r²SCAN single point with density of states, 2 runs (9 atoms, 19×19×19 k-mesh for the density of states, spin-polarised): 83 s (10×10×10 k-mesh) and 3.8 min (15×15×15 k-mesh) on 16 vCPUs."]}}